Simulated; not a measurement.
{"formula": "Sr3RhN3", "space_group": "P6_3/m", "property": "plasma frequency and Fermi velocity", "method": {"name": "r²SCAN", "program": "The DFT code and BoltzTraP2 26.3.1", "known_error": "In our tests on 28 metals, its plasma frequencies missed the measured ones by 13% in the median and were mostly too high, most of all in the magnets Fe and FeSn, at 1.7 and 2.6 times the measured."}, "notes": ["BoltzTraP2 interpolated the bands from 1764 irreducible k-points. The sums over the Fermi surface are at 300 K, without spin–orbit coupling. The plasma frequency is Drude's, unscreened. All electrons are taken to have one mean free path λ, which isn't calculated. Correlations that make electrons heavier are left out.", "These are the figures of the magnetic order that is given, and can change much with that order.", "The remaining notes are on the crystal's structure and ground state.", "r²SCAN can give a metal moments that are too large, or that the real one lacks, and can choose the wrong order."], "caution": "Some of these results are doubtful; see the notes after them.", "structure": {"cell": {"a": 7.675, "c": 5.297}, "sites": [["Sr", "6h", 0.363, 0.0941, 0.25], ["Rh", "2c", "1/3", "2/3", 0.25], ["N", "6h", 0.106, 0.7002, 0.25]], "relaxed_in": "r²SCAN", "starting_structure": "a calculated one from the Materials Project"}, "values": {"plasma_frequency_eV": 1.6, "rms_fermi_velocity_1e5_m_per_s": 2.02, "resistivity_times_mean_free_path_1e-16_ohm_m2": 43.8, "lowest_plasma_frequency_eV": 0.74, "highest_plasma_frequency_eV": 2.57, "resistivity_times_mean_free_path_along_best_axis_1e-16_ohm_m2": 17.7, "resistivity_times_mean_free_path_along_worst_axis_1e-16_ohm_m2": 166, "spin_polarisation_of_current_percent": -27}, "ground_state": {"method": "r²SCAN", "program": "dft", "energy_above_hull_meV_per_atom": 59, "magnetic_order": "ferromagnetic", "kind_of_order_is_decided_in_this_method": false}, "notes_on_the_results": {"notes": ["The plasma frequency is 0.74 eV in the ab plane and 2.57 along c, with a root mean square of 1.60.", "The resistivity times λ is 166 × 10⁻¹⁶ Ω m² in the ab plane and 17.7 along c, with a harmonic mean of 43.8.", "The mean plasma frequency is 0.97 eV for the majority spin and 1.28 eV for the minority spin, which add in squares. In these sums the two spins have 0.07 and 0.40 states per eV and atom, with root-mean-square velocities of 3.22 and 1.74 × 10⁵ m/s. With one relaxation time, the current's spin polarisation is 27%, in favour of the minority spin.", "Its free electrons move almost only along one direction. Such a metal often opens a gap by a Peierls distortion, which needs a larger cell or less symmetry than the relaxation allows.", "The remaining notes are on the crystal's structure and ground state.", "The magnetic order is undecided, since the lowest states are too close to rank with confidence."]}, "run_times": {"this_property": ["r²SCAN single point with band energies, 11 runs (14 atoms, 480 k-points, spin-polarised): from 21 s (bands at 40 k-points) to 55 s (bands at 637 k-points) on 16 vCPUs (AMD EPYC), summing to 7.2 min.", "BoltzTraP2, band interpolation and Boltzmann transport, 5 runs (14 atoms, 12 bands): from 3 s (40 irreducible k-points) to 20 s (1,764 irreducible k-points) on 4 vCPUs (Intel Xeon), summing to 36 s.", "Together these used 2.0 vCPU-hours."]}}